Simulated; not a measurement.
{"material": "amorphous Nb₅₈Zr₄₂ oxide", "family": "optical oxide films and glasses", "design": {"base": "Nb", "second": "Zr", "second_percent": 42, "third": null, "third_percent": 0, "fourth": null, "fourth_percent": 0}, "nominal_atomic_percent": {"Nb": 17.63, "O": 69.6, "Zr": 12.77}, "method": "One cell of this glass, which learned potentials quenched from the melt and DFT then relaxed. One cell's values scatter about the glass's. Springs kept the hot anions from pairing. So fast a quench leaves more disorder than a real glass has, and the composition may really crystallise or unmix. VASP then calculated the cells in r²SCAN+rVV10 at one k-point, without spin. A cell counts as relaxed if no force is over 0.15 eV/Å. A learned potential proposes how the ions follow a strain or a field, and directions in which it slides are pinned. That can leave one cell's modulus a fifth too high. The moduli are Voigt's averages, an upper bound. Neighbours are counted within 1.32 times the cation's usual distance to its three nearest anions, and their means are over the cations. The mean bond length averages each kind of bond's median. The formation energy is from the elements' crystals and molecules, whose runs had their own cutoff and k-meshes, with no correction. The electrons' responses are plain r²SCAN's. The spectrum is of independent electrons on a finer mesh, with the empty bands raised by HSE06's shift. Tauc's line is fitted where α is 30,000 to 200,000 per cm, and no gap is given where it ends well below the cells' lowest transitions. The index is at 633 nm, from ε∞ in a finite field, with that spectrum's dispersion.", "check_against_measurements": {"summary": "Against measurements on dense films and bulk glasses of oxides and oxynitrides, this method's mean error, and its root-mean-square error in a change, were: density 1% low and 5% (45 cases); Young's modulus 18% low and 21% (29 cases); index 1% high and 3% (34 cases); dielectric constant κ 3% low and 37% (76 cases); Tauc gap 13% low and 23% (31 cases, and 1 with no value). Over amorphous materials of all sorts, they were 1% high and 2% for 50 bond lengths, and 1% high and 13% for 53 coordination numbers. No formation energy or thermal conductivity was compared.", "properties": {"density": {"bar": "met", "least_change_taken_as_resolved": "12%"}, "Young's modulus": {"bar": "missed, with an error in a change of 21% (23% among films), against a bar of 11% and 64% for predicting no change", "least_change_taken_as_resolved": "26%"}, "refractive index": {"bar": "missed, with an error in a change of 4.1% among films, against a bar of 3.5% and 19% for predicting no change", "least_change_taken_as_resolved": "7%"}, "dielectric constant κ": {"bar": "missed, with an error in a change of 37% (45% among films), against a bar of 15% and 90% for predicting no change", "least_change_taken_as_resolved": "57%"}, "Tauc gap": {"bar": "missed, with an error in a change of 23%, against a bar of 9% and 39% for predicting no change", "least_change_taken_as_resolved": "26%"}, "mean bond length": {"bar": "missed, with an error in a change of 2.7% among films, against a bar of 2% and 22% for predicting no change", "least_change_taken_as_resolved": "4%"}, "mean coordination number": {"bar": "missed, with an error in a change of 13% (15% among films), against a bar of 10% and 69% for predicting no change", "least_change_taken_as_resolved": "17%"}}}, "known_limit": "In the comparison with measurements, five of nine films with much La or Zr had a calculated κ of 1.6 to 1.8 times the measured one, though two of LaLuO₃ had a third too little. So a rise in κ that comes from adding either may not be real.", "atoms_in_the_cell": {"Nb": 18, "O": 71, "Zr": 13}, "density_g_per_cm3": 4.913, "youngs_modulus_gpa": 92.286, "mean_coordination": 6.161, "mean_bond_length_angstrom": 2.046, "formation_energy_ev_per_atom": -3.163, "static_dielectric_constant": 23.632, "refractive_index": 2.208, "tauc_gap_ev": 4.168, "bulk_modulus_gpa": 83.072, "shear_modulus_gpa": 35.094, "electronic_dielectric_constant": 4.648, "hse06_gap_between_levels_at_gamma_ev": 4.02, "failures": [], "structure_from_the_learned_potential": {"cubic_cell_side_angstrom": 11.027, "positions_angstrom": {"Nb": [[6.204, 3.817, 8.108], [6.005, 0.504, 5.517], [3.372, 9.357, 8.258], [7.312, 0.984, 10.042], [6.338, 8.941, 10.817], [8.706, 6.615, 9.176], [10.394, 8.816, 4.526], [10.708, 5.144, 4.272], [4.045, 8.607, 1.995], [9.887, 10.166, 9.85], [5.714, 6.659, 4.525], [0.665, 2.325, 9.271], [3.572, 5.778, 9.56], [1.358, 10.53, 1.723], [9.302, 7.079, 1.59], [7.593, 3.268, 4.785], [10.97, 8.039, 7.566], [3.254, 5.106, 1.85]], "O": [[4.449, 7.835, 3.675], [0.341, 4.362, 6.169], [8.815, 9.615, 4.945], [2.518, 9.199, 0.664], [6.364, 4.753, 4.841], [1.394, 5.798, 4.316], [3.164, 10.038, 2.891], [2.322, 0.939, 1.216], [4.752, 5.256, 3.01], [5.389, 0.759, 7.267], [4.889, 3.334, 6.898], [7.324, 10.399, 6.783], [1.789, 0.705, 6.401], [5.805, 9.419, 1.816], [8.96, 0.242, 0.074], [5.952, 10.816, 10.717], [1.314, 8.948, 8.723], [10.463, 3.828, 9.36], [7.98, 4.993, 8.588], [8.764, 7.836, 7.533], [1.549, 5.918, 10.317], [5.243, 9.1, 8.753], [7.118, 7.265, 3.515], [2.796, 5.001, 8.15], [6.082, 9.99, 4.497], [10.242, 8.07, 9.634], [7.797, 1.381, 5.389], [3.124, 3.351, 2.868], [9.51, 8.585, 2.718], [4.008, 5.603, 5.427], [0.837, 9.592, 3.464], [8.261, 3.015, 3.146], [10.31, 3.232, 1.259], [9.099, 4.484, 5.333], [5.803, 2.298, 4.464], [3.89, 4.726, 0.15], [10.279, 6.082, 8.017], [0.124, 9.667, 0.314], [3.193, 7.615, 9.415], [6.093, 2.47, 9.304], [9.142, 5.875, 10.947], [1.65, 1.158, 3.821], [1.339, 2.979, 10.885], [0.154, 0.587, 9.607], [8.496, 1.153, 8.611], [0.501, 9.223, 6.009], [0.038, 7.035, 1.046], [10.205, 7.043, 5.037], [7.673, 3.308, 6.94], [2.933, 6.95, 1.753], [2.679, 3.231, 5.65], [8.026, 0.19, 2.656], [10.46, 2.235, 7.301], [4.025, 0.668, 5.203], [3.222, 0.078, 8.651], [9.521, 5.661, 2.778], [4.915, 7.838, 0.225], [5.305, 5.357, 8.88], [2.146, 2.553, 8.272], [10.911, 0.792, 1.919], [7.048, 7.434, 9.454], [1.375, 7.04, 6.979], [0.131, 3.336, 3.775], [7.85, 8.226, 0.861], [10.05, 10.0, 7.898], [7.892, 9.774, 9.509], [7.614, 2.244, 0.336], [10.363, 0.786, 5.18], [3.313, 9.307, 6.45], [1.343, 4.681, 1.77], [6.088, 7.45, 6.173]], "Zr": [[8.995, 1.662, 1.709], [1.312, 7.954, 10.605], [4.35, 3.729, 4.514], [1.233, 2.51, 2.101], [7.479, 9.453, 3.121], [0.022, 4.759, 0.178], [9.609, 4.145, 7.401], [2.212, 5.355, 6.225], [6.917, 8.677, 7.585], [0.692, 2.195, 5.479], [2.316, 10.527, 4.855], [9.16, 0.427, 6.7], [3.537, 1.573, 7.113]]}}, "structure_relaxed_by_dft": {"cubic_cell_side_angstrom": 11.052, "positions_angstrom": {"Nb": [[6.219, 3.834, 8.153], [6.064, 0.536, 5.515], [3.359, 9.343, 8.262], [7.336, 0.964, 10.049], [6.354, 8.965, 10.807], [8.721, 6.63, 9.202], [10.414, 8.826, 4.52], [10.778, 5.128, 4.236], [4.061, 8.651, 1.973], [9.944, 10.182, 9.932], [5.726, 6.668, 4.491], [0.694, 2.346, 9.341], [3.56, 5.771, 9.615], [1.368, 10.585, 1.768], [9.261, 7.08, 1.613], [7.631, 3.302, 4.797], [10.999, 8.062, 7.649], [3.185, 5.151, 1.876]], "O": [[4.442, 7.839, 3.635], [0.348, 4.372, 6.17], [8.777, 9.534, 4.902], [2.554, 9.278, 0.664], [6.391, 4.791, 4.793], [1.465, 5.74, 4.313], [3.199, 10.091, 2.888], [2.323, 0.951, 1.211], [4.689, 5.291, 3.028], [5.435, 0.76, 7.265], [4.913, 3.343, 6.929], [7.384, 10.447, 6.774], [1.826, 0.696, 6.399], [5.81, 9.449, 1.803], [8.969, 0.223, 0.089], [5.947, 10.824, 10.723], [1.311, 8.963, 8.82], [10.535, 3.869, 9.371], [8.0, 4.989, 8.647], [8.809, 7.893, 7.551], [1.53, 5.922, 10.369], [5.249, 9.114, 8.707], [7.118, 7.249, 3.423], [2.792, 4.982, 8.199], [6.09, 10.046, 4.495], [10.256, 8.078, 9.697], [7.861, 1.421, 5.413], [3.078, 3.381, 2.888], [9.535, 8.598, 2.688], [4.03, 5.603, 5.469], [0.873, 9.589, 3.517], [8.292, 3.002, 3.156], [10.328, 3.215, 1.221], [9.16, 4.482, 5.32], [5.843, 2.333, 4.489], [3.852, 4.734, 0.196], [10.258, 6.099, 8.025], [0.143, 9.679, 0.369], [3.204, 7.605, 9.438], [6.106, 2.467, 9.321], [9.127, 5.898, 10.977], [1.672, 1.134, 3.804], [1.372, 3.016, 10.938], [0.142, 0.621, 9.713], [8.488, 1.252, 8.618], [0.357, 9.196, 6.106], [11.039, 7.044, 1.054], [10.276, 7.016, 4.907], [7.69, 3.379, 6.937], [2.881, 7.004, 1.677], [2.685, 3.223, 5.677], [8.052, 0.179, 2.66], [10.507, 2.242, 7.316], [4.07, 0.719, 5.205], [3.234, 0.041, 8.641], [9.574, 5.613, 2.737], [4.927, 7.861, 0.207], [5.303, 5.348, 8.948], [2.172, 2.524, 8.321], [10.933, 0.793, 1.952], [7.069, 7.487, 9.422], [1.372, 7.039, 7.04], [0.122, 3.284, 3.784], [7.87, 8.269, 0.82], [10.081, 10.072, 8.0], [7.906, 9.851, 9.507], [7.629, 2.228, 0.332], [10.422, 0.714, 5.225], [3.273, 9.314, 6.447], [1.271, 4.721, 1.825], [6.137, 7.492, 6.119]], "Zr": [[9.008, 1.669, 1.71], [1.331, 7.958, 10.724], [4.344, 3.739, 4.524], [1.229, 2.526, 2.098], [7.495, 9.472, 3.123], [11.029, 4.804, 0.2], [9.637, 4.149, 7.414], [2.219, 5.358, 6.268], [6.948, 8.715, 7.556], [0.705, 2.171, 5.491], [2.414, 10.574, 4.837], [9.206, 0.458, 6.764], [3.564, 1.574, 7.14]]}}, "run_times": ["melt and quench on the learned potential PET-MAD-S 1.6 (with VASP's single points, to correct its pressure), 6 runs (102 atoms): 8,045 to 9,606 s each on 4 vCPUs (AMD EPYC).", "r²SCAN+rVV10 relaxation in VASP, 6 runs (102 atoms): 293 to 1,374 s each on 16 vCPUs (AMD EPYC, Intel Xeon).", "r²SCAN response to a field in VASP, 4 runs (102 atoms): 1,147 to 5,376 s each on 16 vCPUs (AMD EPYC, Intel Xeon).", "r²SCAN response to a field in VASP (again, by damped steps, as the Born charges had missed their sum rule), 2 runs (102 atoms): 4,149 to 8,123 s each on 16 vCPUs (AMD EPYC, Intel Xeon).", "r²SCAN+rVV10 force constants in VASP, 4 runs (102 atoms): 280 to 1,205 s each on 16 vCPUs (AMD EPYC, Intel Xeon).", "r²SCAN+rVV10 elastic constants in VASP, 6 runs (102 atoms): 803 to 1,798 s each on 16 vCPUs (AMD EPYC, Intel Xeon).", "HSE06 levels in VASP, 4 runs (102 atoms): 254 to 416 s each on 16 vCPUs (AMD EPYC, Intel Xeon).", "r²SCAN optical spectrum in VASP, 4 runs (102 atoms): 563 to 1,286 s each on 16 vCPUs (AMD EPYC, Intel Xeon)."]}